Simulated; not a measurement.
{"formula": "ZnC2H6", "space_group": "P2_1/c", "property": "electric field gradients and quadrupole couplings", "method": {"name": "r²SCAN+rVV10", "program": "dft", "known_error": "In our tests on 74 crystals, 83 quadrupole couplings of various elements lay typically 10% from the measured ones, and within 25% four times in five, though small ones can be far off."}, "notes": ["The gradients are for atoms at rest. Vzz is the tensor's principal value of largest size. A coupling is the size of eQVzz/h, for the isotope's tabulated quadrupole moment Q (Stone, IAEA, INDC(NDS)-0833, 2021). A site's number counts its element's sites in the structure's order.", "Our tests had no ²H. Where water or a CH₃, NH₃ or NH₄ group turns, a measured coupling is an average, and can be far smaller.", "The remaining notes are on the crystal's structure and ground state.", "In a crystal of molecules, the gap in r²SCAN+rVV10 was typically 35 to 45% narrower than by G₀W₀ in our tests."], "values": {"sites": {"Zn": {"Vzz_1e21_V_per_m2": -30.9, "asymmetry": 0.05, "Vzz_axis": "towards a neighbouring C", "isotope": "67Zn", "quadrupole_coupling_size_MHz": 91.0, "highest_NQR_line_MHz": 27.3}, "C": {"Vzz_1e21_V_per_m2": -1.05, "asymmetry": 0.12}, "H1": {"Vzz_1e21_V_per_m2": 2.88, "asymmetry": 0.04, "isotope": "2H", "quadrupole_coupling_size_MHz": 0.199, "highest_NQR_line_MHz": 0.151}, "H2": {"Vzz_1e21_V_per_m2": 2.88, "asymmetry": 0.06, "isotope": "2H", "quadrupole_coupling_size_MHz": 0.199, "highest_NQR_line_MHz": 0.152}, "H3": {"Vzz_1e21_V_per_m2": 2.88, "asymmetry": 0.05, "isotope": "2H", "quadrupole_coupling_size_MHz": 0.199, "highest_NQR_line_MHz": 0.152}}}, "structure": {"cell": {"a": 3.822, "b": 6.676, "c": 7.662, "beta": 122.2}, "sites": [["Zn", "2a", 0, 0, 0], ["C", "4e", 0.1254, 0.1962, 0.2103], ["H", "4e", 0.1408, 0.713, 0.2736], ["H", "4e", 0.1916, 0.1576, 0.6696], ["H", "4e", 0.3898, 0.1496, 0.3598]], "relaxed_in": "r²SCAN+rVV10", "starting_structure": "a calculated one from the Materials Project"}, "ground_state": {"method": "r²SCAN+rVV10", "program": "dft", "energy_above_hull_meV_per_atom": 156, "magnetic_order": "none"}, "notes_on_the_results": {"notes": ["Among the atoms of Zn, Vzz lies along 2 different directions."]}, "run_times": {"this_property": ["r²SCAN+rVV10 single point with electric field gradients (18 atoms, 224 k-points): 4 s on 16 vCPUs (Intel Xeon)."]}}